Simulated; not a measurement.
{"formula": "Sr5V3O12Br", "space_group": "P6_3/m", "property": "lattice thermal conductivity", "of": {"temperature_K": 600}, "method": {"name": "the phonons' Boltzmann equation with three-phonon, four-phonon and isotope scattering, and wave-like tunnelling between branches, on forces from r²SCAN", "program": "The DFT code, phono3py 4.13 and FourPhonon 1.3, with our own scripts for the force constants", "known_error": "In our tests near 300 K, some in PBEsol, crystals that were too anharmonic for this method or had imaginary modes came out at 0.3 to 4 times the measured value."}, "notes": ["The crystal is taken as perfectly ordered, and any mixing of its elements on one kind of site, as in a solid solution, would usually lower the conductivity, and greatly if their masses differ widely.", "An element's sites are numbered in the order in which the structure lists them.", "Wavevectors q are in the reciprocal axes of the conventional cell.", "The remaining notes are on the crystal's structure and ground state.", "In our tests on thirteen oxides of pentavalent V, the gap in r²SCAN was from 13% narrower than the measured one to 30% wider, and more often wider."], "caution": "Some of these results are doubtful; see the notes after them.", "values": {"conductivity_W_per_m_K": null}, "structure": {"cell": {"a": 10.353, "c": 7.271}, "sites": [["Sr", "4f", "1/3", "2/3", 0.0035], ["Sr", "6h", 0.2611, 0.005, 0.25], ["V", "6h", 0.4103, 0.3744, 0.25], ["O", "6h", 0.1531, 0.6598, 0.25], ["O", "6h", 0.532, 0.1343, 0.25], ["O", "12i", 0.0964, 0.3568, 0.5627], ["Br", "2b", 0, 0, 0]], "relaxed_in": "r²SCAN", "starting_structure": "a calculated one from the Materials Project"}, "ground_state": {"method": "r²SCAN", "program": "dft", "energy_above_hull_meV_per_atom": 0, "magnetic_order": "none"}, "notes_on_the_results": {"notes": ["The conductivity isn't settled, since at 600 K the calculated widths of its phonons are on average 16.0% of their frequencies, counting none as over 100%, and we trust this perturbation theory only up to 8%. Without four-phonon scattering, whose calculated rates are unsure once they are so high, the mean width would be 8.3%. The fitted force constants give no imaginary phonon.", "The solution itself came to 0.77 W/(m K), as a mean over directions. That and the figures below may be far off, and count as no values. In our tests, crystals that were too anharmonic mostly came out at 0.4 to 0.9 times their measured conductivities, but CuI at 4 times. The force constants were fitted to the forces in 34 randomly displaced supercells, with Born charges found by perturbation theory with r²SCAN.", "By direction, the solution came to 0.75 W/(m K) in the plane of a and b, and 0.82 along c.", "The heat capacity is 2.38 MJ/(m³ K). In displacements as large as classical thermal motion's, the cubic forces are 22% of the harmonic ones. The strongest bonds set that figure, which says little of a loosely held atom. Over all the modes, most of which carry little heat, the phonons' widths are on average 16.0% of their frequencies, and would be 8.3% without four-phonon scattering. Four-phonon collisions make 36% of the scattering of those that carry the heat.", "Half of the heat is carried by phonons below 38 cm⁻¹, and nine tenths below 365, in a spectrum that reaches 909 and whose widest gap runs from 447 to 796. Half is carried by free paths of over 2.1 nm, in modes that hold 0.45% of the heat capacity. Half is carried by phonons that are faster than 2.2 km/s, and half by those that live longer than 0.90 ps. These medians follow whichever modes still carry the heat, so more scattering can raise them.", "By frequency, in steps of 50 cm⁻¹ from zero, the shares of the heat are 57, 15, 12, 4, 1, 0, 0, 3 and 2%, with 5% above 450. By branch, counted from the lowest at each wavevector, the first 6 carry 24, 30, 6, 1, 0 and 1%, and the other 120 together 38%.", "These are the 8 modes with the largest shares of the heat on this mesh of 125 wavevectors, each with its number of equivalent wavevectors, its frequency, speed and lifetime, and their joint share: branch 1 at q = (1/5, 0, 0), ×6, 20 cm⁻¹, 2.6 km/s, 7.1 ps, 12.8%; branch 2 at q = (1/5, 0, 0), ×6, 21 cm⁻¹, 2.7 km/s, 6.4 ps, 12.5%; branch 2 at q = (1/5, 0, 1/5), ×12, 32 cm⁻¹, 2.5 km/s, 2.2 ps, 7.5%; branch 2 at q = (1/5, 1/5, 0), ×6, 35 cm⁻¹, 2.5 km/s, 2.2 ps, 3.0%; branch 3 at q = (0, 0, 1/5), ×2, 51 cm⁻¹, 5.0 km/s, 0.91 ps, 3.0%; branch 1 at q = (1/5, 1/5, 0), ×6, 34 cm⁻¹, 2.4 km/s, 2.2 ps, 2.8%; branch 1 at q = (1/5, 0, 1/5), ×12, 26 cm⁻¹, 2.0 km/s, 1.1 ps, 2.4%; branch 2 at q = (0, 0, 1/5), ×2, 25 cm⁻¹, 2.7 km/s, 2.5 ps, 2.3%. The modes nearest Γ also stand for the longer waves that the mesh misses, so their shares, and those of the lowest frequencies, depend on the mesh. The four-phonon rates are sampled at random, so the lifetime and share of a mode that is scattered mostly that way can be far off.", "It would be 21% higher without four-phonon scattering, the same with one isotope of each element, and the same by relaxation times. Tunnelling between modes gives 77% of it, or 0.59 W/(m K), which is left out of the shares of the heat above. Our own correction for the longest sound waves, which phono3py's mesh samples poorly, gives 4% of the conductivity. In grains of 100 nm, whose walls scatter every phonon, it is 0.76 W/(m K), or 99% as much. That includes 0.59 W/(m K) of tunnelling, which was calculated again with the walls' scattering added to the modes' widths. Of the heat in those grains, tunnelling aside, half is carried below 40 cm⁻¹ and nine tenths below 371, and the lowest three branches carry 58%. With tunnelling, the conductivity within such a grain is 0.73 W/(m K) along a, 0.73 along b and 0.81 along c. Tunnelling isn't calculated again for the mean values without four-phonon scattering and with one isotope of each element, but is held at 0.59 W/(m K).", "By the fitted force constants, the lowest optical mode at Γ is 56 cm⁻¹, moving the atoms mostly along c, with 82% of its kinetic energy on Br and 11% on O; and the lowest mode of the waves that double the cell, at L, is 38 cm⁻¹, moving the atoms mostly perpendicular to c, with 44% of its kinetic energy on Sr (24% on Sr2 and 20% on Sr1), 41% on O (24% on O1) and 13% on V. Under 40 cm⁻¹ the fit can be off by tens of cm⁻¹, and can hide a weak instability. A mode can be low because its atoms are heavy, so these shares needn't show which atom is held most loosely.", "At 600 K its phonons are strongly damped. Heat then also shifts their frequencies, which is left out, and can change the value by a third or more.", "A separate calculation of its harmonic spectrum, by frozen waves, found no imaginary mode at its own wavevectors."]}, "run_times": {"this_property": ["Drawing of randomly displaced supercells: 2 s on 4 vCPUs (AMD EPYC).", "r²SCAN single point, 38 runs: from 13 s (168 atoms, 1 k-point) to 46 s (210 atoms, 2 k-points) on 16 vCPUs (AMD EPYC), summing to 16 min.", "r²SCAN DFPT permittivity and Born charges with their ground state (42 atoms, 36 k-points, further k-points of its own for the field's response): 55 s on 16 vCPUs (AMD EPYC).", "phono3py and FourPhonon, phonon Boltzmann transport with three-phonon scattering and randomly sampled four-phonon processes, after a fit of force constants to given forces (42 atoms, 125 three-phonon q-points): 5.4 min on 16 vCPUs (AMD EPYC).", "Together these used 6.1 vCPU-hours."]}}